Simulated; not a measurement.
{"formula": "LaMnN3", "space_group": "P-1", "property": "band gap", "method": {"name": "HSE06, without phonons or spin–orbit coupling", "program": "dft", "known_error": "In our tests on 44 magnetic insulators of 3d metals, HSE06 missed the measured gap, mostly an edge of absorption, by 0.7 eV on average, and was usually too wide."}, "notes": ["HSE06's band edges were sought on its k-mesh, at points where the ground state's bands lie at or near their edges, and where its own levels pointed to a narrower gap. So a place that symmetry doesn't fix is usually taken from those bands, and is only rough.", "Coordinates of k are in the reciprocal axes of the conventional cell.", "The remaining notes are on the crystal's structure and ground state.", "r²SCAN can choose the wrong magnetic order, or give one to a crystal that really has none."], "caution": "The crystal's structure or ground state is in some doubt; see the notes after the results.", "values": {"band_gap_eV": 1.54, "gap_type": "indirect", "valence_top_at": "zone-boundary point k = (0, 0.5, 0)", "conduction_bottom_at": "near k = (0.09, −0.29, 0.3)", "least_direct_gap_eV": 1.59, "least_direct_gap_at": "near k = (0.08, −0.35, 0.29)"}, "structure": {"cell": {"a": 4.108, "b": 5.544, "c": 6.421, "alpha": 72.47, "beta": 81, "gamma": 78.07}, "sites": [["La", "2i", 0.2635, 0.3275, 0.2523], ["Mn", "2i", 0.1232, 0.1096, 0.8181], ["N", "2i", 0.1499, 0.7474, 0.9539], ["N", "2i", 0.2044, 0.7685, 0.4028], ["N", "2i", 0.5043, 0.794, 0.3434]], "relaxed_in": "r²SCAN", "starting_structure": "a calculated one from the Alexandria database"}, "ground_state": {"method": "r²SCAN", "program": "dft", "energy_above_hull_meV_per_atom": 59, "band_gap_eV": 0.82, "magnetic_order": "antiferromagnetic"}, "notes_on_the_results": {"notes": ["The remaining notes are on the crystal's structure and ground state.", "The crystal's relaxation moved far from the starting structure."]}, "run_times": {"this_property": ["HSE06 single point with band energies (10 atoms, 60 k-points, bands at 11 k-points, spin-polarised): 36 s on 16 vCPUs (AMD EPYC)."]}}